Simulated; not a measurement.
{"formula": "Mg6GaBi", "space_group": "Amm2", "property": "orbital make-up of the electronic states", "method": {"name": "r²SCAN, with Löwdin's projections of the states", "program": "our DFT code", "known_error": "In our tests on 61 crystals, our DFT code and VASP agreed within 0.05 eV on a centre and 1 point on a share nine times in ten, but another choice of orbitals often changes a share by 10 to 60% of itself, and typically moves a centre by 0.1 eV, or by 0.3 for an early metal's d and 0.7 for a metal's p."}, "notes": ["Our DFT code projects the states on free atoms' orbitals, made orthogonal by Löwdin's method, and our own script averages over energy, so counts and shares are approximate.", "A shell's centre is the mean energy of the middle 80% of its filled states, over all its element's atoms, and its marks are the means around their 10% and 90% points. Its count includes its share of the bonds, so a formally empty shell has one too.", "Energies are from the Fermi level, and states are counted down to −17 eV. A shell may have gaps between its marks, so its centre is a mean and needn't be a level. Weight in a distant band can pull a mark far out, and the centre too.", "Densities of states are of both spins, and are converged to about 5%, except beside narrow peaks and in dips. Those at the Fermi level are averaged over about 0.1 eV, so beside a steep edge they take in its tail.", "These states are calculated without spin–orbit coupling, which would split Bi 6p."], "caution": "Some of these results are doubtful; see the notes after them.", "structure": {"cell": {"a": 5.186, "b": 6.194, "c": 11.259}, "sites": [["Mg", "2a", 0, 0, 0], ["Mg", "2b", 0.5, 0, 0.1654], ["Mg", "4d", 0, 0.2472, 0.2478], ["Mg", "4e", 0.5, 0.2444, 0.423], ["Ga", "2a", 0, 0, 0.4696], ["Bi", "2b", 0.5, 0, 0.674]], "relaxed_in": "r²SCAN", "starting_structure": "a calculated one from the Materials Project"}, "values": {"filled_shells": {"Ga 4s": {"electrons_per_atom": 1.8, "centre_eV": -5.96, "lower_mark_eV": -7.5, "upper_mark_eV": -1.9}, "Ga 4p": {"electrons_per_atom": 3.2, "centre_eV": -2.55, "lower_mark_eV": -5.4, "upper_mark_eV": -0.6}, "Bi 6s": {"electrons_per_atom": 1.9, "centre_eV": -11.43, "lower_mark_eV": -11.9, "upper_mark_eV": -5.8}, "Bi 6p": {"electrons_per_atom": 4.4, "centre_eV": -3.35, "lower_mark_eV": -5.7, "upper_mark_eV": -0.9}}, "states_at_the_fermi_level_per_eV_per_atom": 0.35, "mean_states_per_eV_per_atom_in_ranges_from_the_fermi_level": {"−1.5 to 0 eV": 0.36, "−0.3 to 0 eV": 0.32, "0 to 0.3 eV": 0.39, "0 to 1.5 eV": 0.43}, "shares_at_the_fermi_level_percent": {"Ga 4p": 18, "Bi 6p": 12, "Ga 4s": 3, "Bi 6s": 1, "the rest": 65}, "states_at_the_fermi_level_per_eV_per_atom_of_its_element": {"Ga 4s": 0.095, "Ga 4p": 0.5, "Bi 6s": 0.027, "Bi 6p": 0.34}}, "ground_state": {"method": "r²SCAN", "program": "our DFT code", "energy_above_hull_meV_per_atom": 127, "magnetic_order": "none"}, "notes_on_the_results": {"notes": ["Within 1.5 eV of the Fermi level the density of states, per eV and atom and averaged over about 0.1 eV, is highest (0.50) at +1.15 eV. Within 1.5 eV of the Fermi level it is lowest (0.32) at −0.65 eV.", "The rest of the states lies in shells that aren't named, such as most elements' outer s, or in no orbital, as between the atoms. At the Fermi level it is so large that the named shells are a poor description. Most metals' empty p shells aren't projected on, so their neighbours' counts and shares take in part of that weight."]}, "run_times": {"this_property": ["Our DFT code, r²SCAN single point with density of states (8 atoms, 7×7×7 k-mesh, 1,872-point k-mesh for the density of states): 40 s on 16 vCPUs (Intel Xeon)."]}}